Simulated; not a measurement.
{"formula": "Ba2YCu3O7", "space_group": "Pmmm", "property": "the elastic constants, and the bulk, shear and Young's moduli", "method": {"name": "small strains, starting from the crystal as relaxed in BLYP", "program": "our DFT code", "run_in": "BLYP", "as_run": ["Our DFT code strained the relaxed crystal, in BLYP."], "by_quantity": ["bulk modulus: BLYP, Hill's mean"], "in_general": "The cell is strained slightly along each independent direction, its atoms are relaxed, and the elastic constants are read from the stresses, in the ground state's own method and magnetic order. The moduli are Hill's means for a dense polycrystal at 0 K. They say how a perfect crystal gives at first, and nothing of when it yields or breaks. Our DFT code, VASP or ABINIT gives the forces and stresses, and our own scripts fit the constants to them. Outside our DFT code they also relax the atoms, and they correct VASP's stress for its cutoff."}, "notes": ["Our DFT code strained the relaxed crystal, in BLYP."], "values": {"bulk_modulus_in_GPa": 91, "shear_modulus_in_GPa": 47, "Young's_modulus_in_GPa": 121}, "structure": {"cell": {"a": 3.862, "b": 3.963, "c": 12.132}, "sites": [["Ba", "2q", 0, 0, 0.3209], ["Y", "1a", 0, 0, 0], ["Cu", "1h", 0.5, 0.5, 0.5], ["Cu", "2t", 0.5, 0.5, 0.1443], ["O", "1d", 0.5, 0, 0.5], ["O", "2r", 0, 0.5, 0.1174], ["O", "2s", 0.5, 0, 0.1197], ["O", "2t", 0.5, 0.5, 0.3439]], "relaxed_in": "BLYP", "starting_structure": "a measured one from the Crystallography Open Database"}, "notes_on_the_results": {"notes": ["Elastic constants in GPa (atoms relaxed under strains of about 2%, x along a and y in the plane of a and b): C₁₁ = 192, C₁₂ = 106, C₁₃ = 47.5, C₂₂ = 204, C₂₃ = 49.3, C₃₃ = 98.4, C₄₄ = 42.4, C₅₅ = 33.6, C₆₆ = 75.7.", "A polycrystal, by Hill's mean: bulk modulus 91.1 GPa, shear modulus 47.2 GPa, Young's modulus 121 GPa, Poisson's ratio 0.28."]}, "run_times": {"this_calculation": ["Our DFT code, BLYP relaxation in a fixed cell for the elastic constants, 6 runs (13 atoms, 1,836 k-points): from 2.7 min (6 steps) to 5.6 min (7 steps) on 16 vCPUs, summing to 27 min."]}}